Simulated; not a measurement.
{"formula": "CoS", "space_group": "C2/m", "property": "one free layer's structure and bands, and the energy to peel it off the crystal", "method": {"name": "r²SCAN+rVV10", "program": "dft", "known_error": "Layers with moments or a Hubbard U are all but untested against measurement, and in our tests of r²SCAN+rVV10 on others its exfoliation energies lay within the wide scatter of measurements for three crystals and 35% under the one measurement for a fourth, and of gapless layers only graphene has been compared, whose work function it put 0.3 eV too low."}, "notes": ["The layer's values leave out spin–orbit coupling.", "The free layer keeps the order of spins that it has within the crystal, and no other was tried.", "r²SCAN can give a metal moments that the real one lacks, so the layer's may be false, and so may the bands that it has with them.", "The shortest contact between the crystal's layers is S–S.", "The layer was relaxed with about 14 Å of vacuum between its images, keeping its symmetry, and wasn't tested for distortions or unstable vibrations. Its cell is converged to about 0.3% by its stress, with any steps made between relaxations in fixed cells.", "The space group and the ground state are the bulk crystal's, as are the sizes of the errors in the later notes, though their warnings about the method hold for the layer too.", "The remaining notes are on the crystal's structure and ground state.", "Without a U, r²SCAN+rVV10 can turn an insulating sulfide or selenide with moments into a metal, as r²SCAN did GaV₄S₈ in our tests, though most such metals had no gap in HSE06 either.", "r²SCAN+rVV10 can give a metal moments that are too large, or that the real one lacks, and can choose the wrong order."], "caution": "The crystal's structure or ground state is in some doubt; see the notes after the results.", "structure": {"free_layer": {"layer_group_in_its_standard_setting": "c2/m11", "cell": {"a": 3.527, "b": 6.372, "gamma": 90.0}, "columns": ["element", "x", "y", "height_Å", "moment_within_its_sphere_μB"], "atoms": [["Co", 0.0, 0.6624, -0.758, -1.45], ["Co", 0.5, 0.1624, -0.758, 1.45], ["Co", 0.0, 0.3376, 0.758, -1.45], ["Co", 0.5, 0.8376, 0.758, 1.45], ["S", 0.0, 0.338, -1.45, -0.01], ["S", 0.5, 0.838, -1.45, 0.01], ["S", 0.0, 0.662, 1.45, -0.01], ["S", 0.5, 0.162, 1.45, 0.01]], "relaxed_in": "r²SCAN+rVV10"}, "bulk_crystal": {"cell": {"a": 6.372, "b": 3.527, "c": 6.287, "beta": 110.2}, "sites": [["Co", "4i", 0.1185, 0, 0.3716], ["S", "4i", 0.246, 0, 0.7457]], "relaxed_in": "r²SCAN+rVV10", "starting_structure": "a calculated one from the Alexandria database"}}, "values": {"exfoliation_energy_meV_per_Å2": 23.0, "exfoliation_energy_meV_per_atom": 65, "layer_band_gap_eV": 0.0, "layer_states_at_fermi_level_per_eV_per_atom": 0.43, "layer_work_function_eV": 4.94, "layer_magnetic_order": "antiferromagnetic", "layer_thickness_between_outermost_nuclei_Å": 2.9, "layer_strain_when_freed_percent": 0.0, "layer_spacing_in_the_crystal_Å": 5.9, "shortest_contact_between_layers_Å": 3.64}, "ground_state": {"method": "r²SCAN+rVV10", "program": "dft", "energy_above_hull_meV_per_atom": 145, "magnetic_order": "antiferromagnetic"}, "notes_on_the_results": {"notes": ["The cell given is the layer's magnetic one, with 2 times the area of its chemical cell.", "The remaining notes are on the crystal's structure and ground state.", "The crystal's relaxation began in space group R-3m with 4 atoms in the primitive cell, and didn't keep that symmetry.", "The crystal lies 145 meV per atom above another structure of this formula, one from our own calculations in space group F-43m."]}, "run_times": {"this_property": ["r²SCAN+rVV10 single point, 7 runs (8 atoms, spin-polarised): from 8 s (144 k-points, cell with vacuum) to 76 s (1,584 k-points) on 16 vCPUs, summing to 4.4 min.", "r²SCAN+rVV10 relaxation in a fixed cell, 3 runs (8 atoms, 144 k-points, spin-polarised, cell with vacuum): from 13 s to 15 s (both of those: 4 steps) on 16 vCPUs (AMD EPYC), summing to 43 s.", "r²SCAN+rVV10 single point with band energies (8 atoms, 144 k-points, bands at 174 k-points, spin-polarised, cell with vacuum): 37 s on 16 vCPUs (Intel Xeon).", "Together these used 92 vCPU-minutes."]}}